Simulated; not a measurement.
{"formula": "Y2AlSiC", "space_group": "P2_1/m", "property": "plasma frequency and Fermi velocity", "method": {"name": "r²SCAN", "program": "The DFT code and BoltzTraP2 26.3.1", "known_error": "In our tests on 28 metals, its plasma frequencies missed the measured ones by 13% in the median and were mostly too high, most of all in the magnets Fe and FeSn, at 1.7 and 2.6 times the measured."}, "notes": ["BoltzTraP2 interpolated the bands from 300 irreducible k-points. The sums over the Fermi surface are at 300 K, without spin–orbit coupling. The plasma frequency is Drude's, unscreened. All electrons are taken to have one mean free path λ, which isn't calculated. Correlations that make electrons heavier are left out."], "structure": {"cell": {"a": 6.627, "b": 3.838, "c": 8.088, "beta": 107.53}, "sites": [["Y", "2e", 0.1816, 0.25, 0.3822], ["Y", "2e", 0.2013, 0.25, 0.964], ["Al", "2e", 0.5257, 0.25, 0.7457], ["Si", "2e", 0.7086, 0.25, 0.3043], ["C", "2e", 0.8306, 0.25, 0.8284]], "relaxed_in": "r²SCAN", "starting_structure": "a calculated one from the Alexandria database"}, "values": {"plasma_frequency_eV": 2.72, "rms_fermi_velocity_1e5_m_per_s": 4.12, "resistivity_times_mean_free_path_1e-16_ohm_m2": 28.1, "lowest_plasma_frequency_eV": 1.78, "highest_plasma_frequency_eV": 3.37, "resistivity_times_mean_free_path_along_best_axis_1e-16_ohm_m2": 18.8, "resistivity_times_mean_free_path_along_worst_axis_1e-16_ohm_m2": 63.6}, "ground_state": {"method": "r²SCAN", "program": "dft", "energy_above_hull_meV_per_atom": 63, "magnetic_order": "none"}, "notes_on_the_results": {"notes": ["The plasma frequency is 3.37 eV along b, 2.78 at 3° from [101] and 1.78 at 15° from [10−1], with a root mean square of 2.72. On their own k-mesh, these sums have 0.33 states per eV and atom at the Fermi level.", "The resistivity times λ is 18.8 × 10⁻¹⁶ Ω m² along b, 26.5 at 6° from [101] and 63.6 at 18° from [10−1], with a harmonic mean of 28.1."]}, "run_times": {"this_property": ["r²SCAN single point with band energies, 3 runs (10 atoms, 240 k-points): from 7 s (bands at 320 k-points) to 8 s (bands at 300 k-points) on 16 vCPUs (AMD EPYC), summing to 23 s.", "BoltzTraP2, band interpolation and Boltzmann transport, 2 runs (10 atoms, 4 bands): 3 s (109 irreducible k-points) and 4 s (300 irreducible k-points) on 4 vCPUs (AMD EPYC).", "Together these used 6.6 vCPU-minutes."]}}